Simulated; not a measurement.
{"material": "P4/mmm CuAu(001) on I4/mcm Ba₃TiS₅(001)", "family": "metals on semiconductors and insulators", "design": {"substrate": "Ba3TiS5", "film": "CuAu", "fit": 1}, "method": "One abrupt interface between two stoichiometric slabs in vacuum, at 0 K, with the film strained to the substrate. Indices are on the axes of each space group's standard setting. Each crystal was relaxed beforehand in r²SCAN+rVV10 in VASP. The learned potential PET-MAD ranked its faces and endings, and with D3 chose the arrangement, and but for magnetic metals and some other magnets set the film's thinning and inner displacements and each slab's far face, which DFT holds as they are. r²SCAN+rVV10 in our DFT code (PAW, 480 eV, dipole correction) relaxed up to 6 Å on each side of the interface, and the same atoms of each slab alone, for up to three pairs of endings. The values are those of the pair with the highest work of separation less the cost of its two cuts, which is the potential's less what the bare slabs gain in DFT. Band edges are those of the unstrained bulk crystals in HSE06, plus any spin–orbit shift from r²SCAN in VASP, lined up by the atoms' potentials in each slab's middle, and followed to the interface along any field there.", "check_against_measurements": {"summary": "The barriers were compared with published measurements on 249 pairs, whatever face was measured and with a pair's two barriers related by its measured gap, and were 0.45 eV off for electrons and 0.53 for holes (root mean square), with the largest misses on wide gaps. Their differences between two substrates under one metal beat predicting none, though for electrons only narrowly without the gaps of over 5 eV, but those between two metals on one substrate didn't: they were 0.44 eV off against 0.38, though 70% of those measured at 0.2 eV or more had the right sign. The works were compared with those of 62 pairs, mostly from liquid drops on ceramics or glass and then raised by 28% (the median by which the solid metals' calculated surface energies exceed their liquids' measured surface tensions), and were 0.76 J/m² too high on average, most of all on nitrides, SiC and diamond, and their differences were worse than predicting none (1.04 against 0.54 J/m²). The dipole is unchecked. Where two metals' barriers were calculated to differ by 0.65 eV or more, the measured difference was typically a third of that, so a ranking of metals is the calculation's, and may not hold in real contacts. The 25 electron barriers that were calculated at 0.6 eV or less, with 1.5 eV or more for holes, were 0.5 eV too low on average. About a fifth of the library was added after this comparison: most of its magnets, ordered alloys and semimetals, every crystal of over 24 atoms, and those with Pr, Nd or a noble gas. Eleven electron barriers with those metals, seven of them Cr's, were then 0.77 eV off, or 0.43 without Cr on BN, which was 2.2 eV too low. Three more were stopped unfinished.", "properties": {"electron barrier": {"bar": "missed, with an error in a change of substrate of 0.63 eV, against a bar of 0.40 and 1.31 for predicting no change", "least_change_taken_as_resolved": "0.65 eV"}, "hole barrier": {"bar": "missed, with an error in a change of substrate of 0.80 eV, against a bar of 0.40 and 1.71 for predicting no change", "least_change_taken_as_resolved": "0.8 eV"}}, "failed": {"a barrier's change between two metals on one substrate": "an error of 0.44 eV, against a bar of 0.40 and 0.38 for predicting no change", "work of separation": "an error in a change of 1.04 J/m², against a bar of 0.45 and 0.54 for predicting no change"}}, "warnings": ["Nothing tests how far the two crystals would react in time, or whether this interface could be grown. Other faces, endings or oxygen contents can give very different values."], "caution": "Some of these results are doubtful; see the notes after them.", "substrate": {"formula": "Ba3TiS5", "space_group": "I4/mcm", "face": "(001)", "cells_in_the_ending": 1, "outer_planes_before_relaxing": "Ba₂S, S₄ at 2.1 Å (the cut goes through a plane of Ba₄S₂, and leaves it partly filled, with Ba₂S)", "on_the_relaxed_bare_face": "each element's outermost atom lies at a depth of 0.0 Å for S, 0.9 Å for Ba and 4.3 Å for Ti", "hse06_gap_eV": 2.2, "r2scan_rvv10_gap_without_spin_orbit_coupling_eV": 1.65, "spin_orbit_coupling_included": true, "bare_ionisation_energy_eV": 4.79, "bare_electron_affinity_eV": 2.59}, "film": {"formula": "CuAu", "space_group": "P4/mmm", "face": "(001)", "cells_in_the_ending": 1, "outer_planes_before_relaxing": "Cu, Au at 1.7 Å", "on_the_relaxed_bare_face": "each element's outermost atom lies at a depth of 0.0 Å for Cu and 1.1 Å for Au", "note": "The lattice lengths are the unstrained crystal's, and the bare levels the strained film's.", "bare_work_function_eV": 4.39}, "fit": "8 cells of CuAu(001) on 1 of Ba₃TiS₅(001), with [1-10] along [100], in 71.0 Å² and 118 atoms; the film is strained by +2.8% and +2.8% in the plane and −5.8% along its normal", "values": {"electron_barrier_eV": 0.55, "hole_barrier_eV": 1.65, "work_of_separation_J_per_m2": 1.2, "shortest_distance_across_A": 2.29, "interface_dipole_eV": 1.25}, "standard_errors": {}, "definitions": {"electron_barrier_eV": "The substrate's conduction edge less the Fermi level.", "hole_barrier_eV": "The Fermi level less the substrate's valence edge.", "work_of_separation_J_per_m2": "The energy to part the interface into two relaxed slabs, with the film still strained.", "shortest_distance_across_A": "The shortest distance between an atom of the substrate and one of the film.", "interface_dipole_eV": "How far joining raises the film's levels against the substrate's, from where a common vacuum level puts them."}, "search": ["the learned potential PET-MAD, with D3's dispersion, relaxed 32 placings of 2 pairs of endings, and has a work of separation of 1.22 J/m² for this one", "Ba₃TiS₅ ends, before relaxing and in one cell of its face, in Ba₂S, S₄ at 2.1 Å (the cut goes through a plane of Ba₄S₂, and leaves it partly filled, with Ba₂S)", "CuAu ends, before relaxing and in one cell of its face, in Cu, Au at 1.7 Å"], "other_endings": ["in the same DFT with CuAu ending in Au, Cu at 1.7 Å, which ranks 0.26 J/m² behind: electron barrier 1.02 eV, hole barrier 1.19 eV, dipole +1.42 eV and work of separation 0.97 J/m², with a bare work function of 5.02 eV for CuAu and Au–S nearest across (its joined cell's furthest atom, of S, moved 0.91 Å)"], "bonding": "shortest distance across 2.29 Å (Cu–S, the film's atom first); contacts within 1.17 times their covalent radii and 0.7 Å of both atoms' shortest: Cu–S 5.6 per nm² at 2.29–2.37 Å, Cu–Ba 2.8 per nm² at 3.16–3.19 Å, Au–Ba 2.8 per nm² at 3.73–3.74 Å", "structure": {"cell_A": [[8.427, 0.0, 0.0], [0.0, 8.427, 0.0], [0.0, 0.0, 48.0]], "symbols": "Ba Ba S S S S S Ba Ba Ti Ti S S S S Ba Ba Ba Ba S S S S S S Ba Ba Ti Ti S S S S Ba Ba Ba Ba S S S S S S Ba Ba Ti Ti S S S S Ba Ba S Au Cu Au Cu Au Cu Au Cu Au Cu Au Cu Au Cu Au Cu Au Cu Au Cu Au Cu Au Cu Au Cu Au Cu Au Cu Au Cu Au Cu Au Cu Au Cu Au Cu Au Cu Au Cu Au Cu Au Cu Au Cu Au Cu Au Cu Au Cu Au Cu Au Cu Au Cu Au Cu", "substrate_atoms": 54, "positions_from_the_learned_potential_A": [[3.47, 6.87, 7.01], [1.35, 3.05, 7.12], [3.98, 4.1, 6.73], [1.26, 5.57, 8.91], [2.66, 0.92, 8.87], [7.3, 2.8, 9.06], [5.56, 7.11, 9.12], [4.33, 4.19, 10.32], [8.39, 0.0, 10.61], [4.16, 8.4, 10.31], [0.04, 4.24, 10.3], [2.99, 7.15, 11.75], [1.36, 3.02, 11.67], [5.36, 1.31, 11.66], [7.19, 5.41, 11.73], [7.07, 2.85, 13.8], [1.36, 5.57, 13.8], [5.57, 7.07, 13.8], [2.85, 1.36, 13.8], [0.0, 0.0, 13.8], [4.21, 4.21, 13.8], [5.47, 1.26, 15.91], [7.17, 5.47, 15.91], [2.96, 7.17, 15.91], [1.26, 2.96, 15.91], [0.0, 0.0, 17.27], [4.21, 4.21, 17.27], [0.0, 4.21, 17.27], [4.21, 0.0, 17.27], [7.17, 2.96, 18.63], [5.47, 7.17, 18.63], [1.26, 5.47, 18.63], [2.96, 1.26, 18.63], [2.85, 7.07, 20.73], [5.57, 1.36, 20.73], [1.36, 2.85, 20.73], [7.07, 5.57, 20.73], [4.21, 4.21, 20.73], [0.0, 0.0, 20.73], [1.28, 5.45, 22.82], [2.96, 1.24, 22.81], [7.24, 2.97, 22.85], [5.39, 7.16, 22.86], [4.27, 4.2, 23.97], [8.38, 8.4, 23.92], [4.16, 0.02, 24.26], [0.06, 4.23, 24.26], [2.74, 7.34, 25.66], [1.45, 3.08, 25.66], [5.46, 1.38, 25.46], [7.24, 5.61, 25.49], [1.1, 5.52, 27.56], [3.24, 1.36, 27.55], [4.18, 4.35, 28.57], [4.25, 0.22, 41.27], [4.25, 2.33, 39.7], [4.26, 0.23, 38.06], [4.26, 2.33, 36.45], [4.26, 0.23, 34.84], [4.28, 2.16, 33.15], [4.19, 0.16, 31.01], [4.38, 2.59, 30.13], [0.04, 0.22, 41.27], [0.04, 2.33, 39.7], [0.04, 0.23, 38.06], [0.04, 2.33, 36.45], [0.04, 0.23, 34.84], [0.08, 2.5, 33.21], [8.43, 0.26, 31.98], [0.1, 2.03, 30.04], [2.15, 6.54, 41.27], [2.15, 0.22, 39.7], [2.15, 6.55, 38.06], [2.15, 0.23, 36.45], [2.15, 6.55, 34.84], [2.28, 0.17, 33.2], [2.16, 6.46, 31.54], [1.74, 0.11, 30.08], [4.25, 4.44, 41.27], [4.25, 6.54, 39.7], [4.26, 4.44, 38.06], [4.26, 6.55, 36.45], [4.26, 4.44, 34.84], [4.22, 6.7, 33.2], [4.29, 4.46, 31.98], [4.2, 6.25, 29.87], [6.36, 6.54, 41.27], [6.36, 0.22, 39.7], [6.36, 6.55, 38.06], [6.36, 0.23, 36.45], [6.36, 6.55, 34.84], [6.16, 0.22, 33.16], [6.25, 6.53, 31.55], [6.61, 0.27, 30.11], [0.04, 4.44, 41.27], [0.04, 6.54, 39.7], [0.04, 4.44, 38.06], [0.04, 6.55, 36.45], [0.04, 4.44, 34.84], [0.02, 6.39, 33.14], [0.03, 4.43, 31.04], [8.36, 6.87, 30.19], [2.15, 2.33, 41.27], [2.15, 4.44, 39.7], [2.15, 2.33, 38.06], [2.15, 4.44, 36.45], [2.15, 2.33, 34.84], [1.98, 4.41, 33.15], [2.18, 2.24, 31.6], [2.44, 4.27, 30.08], [6.36, 2.33, 41.27], [6.36, 4.44, 39.7], [6.36, 2.33, 38.06], [6.36, 4.44, 36.45], [6.36, 2.33, 34.84], [6.54, 4.47, 33.19], [6.43, 2.39, 31.6], [6.12, 4.46, 29.9]], "relaxed_positions_A": [[3.47, 6.87, 7.01], [1.35, 3.05, 7.12], [3.98, 4.1, 6.73], [1.26, 5.57, 8.91], [2.66, 0.92, 8.87], [7.3, 2.8, 9.06], [5.56, 7.11, 9.12], [4.33, 4.19, 10.32], [8.39, 0.0, 10.61], [4.16, 8.4, 10.31], [0.04, 4.24, 10.3], [2.99, 7.15, 11.75], [1.36, 3.02, 11.67], [5.36, 1.31, 11.66], [7.19, 5.41, 11.73], [7.07, 2.85, 13.8], [1.36, 5.57, 13.8], [5.57, 7.07, 13.8], [2.85, 1.36, 13.8], [0.0, 0.0, 13.8], [4.21, 4.21, 13.8], [5.47, 1.26, 15.91], [7.17, 5.47, 15.91], [2.96, 7.17, 15.91], [1.26, 2.96, 15.91], [0.0, 0.0, 17.27], [4.21, 4.21, 17.27], [0.0, 4.21, 17.27], [4.21, 0.0, 17.27], [7.17, 2.96, 18.63], [5.47, 7.17, 18.63], [1.26, 5.47, 18.63], [2.96, 1.26, 18.63], [2.85, 7.07, 20.73], [5.57, 1.36, 20.73], [1.36, 2.85, 20.73], [7.07, 5.57, 20.73], [4.21, 4.21, 20.73], [0.0, 0.0, 20.73], [1.29, 5.45, 22.82], [2.95, 1.24, 22.8], [7.24, 2.97, 22.83], [5.39, 7.16, 22.84], [4.28, 4.18, 23.97], [8.38, 8.4, 23.95], [4.16, 0.01, 24.25], [0.06, 4.22, 24.26], [2.73, 7.35, 25.65], [1.47, 3.07, 25.63], [5.47, 1.37, 25.43], [7.24, 5.6, 25.47], [1.07, 5.5, 27.59], [3.28, 1.35, 27.59], [4.18, 4.34, 28.61], [4.25, 0.24, 41.31], [4.25, 2.34, 39.75], [4.25, 0.24, 38.1], [4.25, 2.35, 36.5], [4.25, 0.24, 34.88], [4.27, 2.13, 33.13], [4.15, 0.15, 31.01], [4.39, 2.6, 30.19], [0.04, 0.24, 41.31], [0.04, 2.34, 39.75], [0.04, 0.24, 38.1], [0.04, 2.35, 36.5], [0.04, 0.24, 34.88], [0.09, 2.53, 33.22], [8.41, 0.27, 32.0], [0.07, 2.02, 30.0], [2.14, 6.56, 41.31], [2.14, 0.24, 39.75], [2.15, 6.56, 38.1], [2.15, 0.24, 36.5], [2.15, 6.56, 34.88], [2.3, 0.16, 33.2], [2.13, 6.47, 31.51], [1.69, 0.11, 30.06], [4.25, 4.45, 41.31], [4.25, 6.56, 39.75], [4.25, 4.45, 38.1], [4.25, 6.56, 36.5], [4.25, 4.45, 34.88], [4.2, 6.76, 33.19], [4.29, 4.47, 32.04], [4.21, 6.26, 29.87], [6.36, 6.56, 41.31], [6.36, 0.24, 39.75], [6.36, 6.56, 38.1], [6.36, 0.24, 36.5], [6.36, 6.56, 34.88], [6.12, 0.23, 33.15], [6.24, 6.54, 31.55], [6.59, 0.29, 30.09], [0.04, 4.45, 41.31], [0.04, 6.56, 39.75], [0.04, 4.45, 38.1], [0.04, 6.56, 36.5], [0.04, 4.45, 34.88], [0.02, 6.36, 33.14], [0.04, 4.44, 31.02], [8.32, 6.89, 30.17], [2.14, 2.34, 41.31], [2.14, 4.45, 39.75], [2.15, 2.35, 38.1], [2.15, 4.45, 36.5], [2.15, 2.35, 34.88], [1.95, 4.4, 33.14], [2.15, 2.22, 31.57], [2.47, 4.27, 30.12], [6.36, 2.34, 41.31], [6.36, 4.45, 39.75], [6.36, 2.35, 38.1], [6.36, 4.45, 36.5], [6.36, 2.35, 34.88], [6.57, 4.48, 33.19], [6.46, 2.4, 31.62], [6.13, 4.46, 29.91]], "largest_force_eV_per_A": 0.054}, "notes_on_the_results": {"known_limit": "Against measurements of liquid metals on crystals with a gap, this method's works of separation did worse than predicting no change. They are those of ideal, clean faces, and can be many times the measured ones, above all on diamond, SiC and nitrides. Our DFT code often warns that a k-mesh, which is shifted off Γ, lacks the crystal's symmetry. For 107 bulk crystals with that warning, the HSE06 gaps were within 0.1 eV of VASP's. Its effect on the slabs is untested. ", "warnings": ["Ba₃TiS₅'s bare levels, and so the dipole, are those of its partly filled plane, and may be far from a real surface's. So may the line-up, where the crystals hardly bond.", "The calculated cell of CuAu differs in shape from its measured one by over 5%, so the fit and the strains may not be the real crystal's."]}, "run_times": ["structure search with the learned potential PET-MAD and D3 (118 atoms): 148 s on 16 vCPUs (Intel Xeon).", "r²SCAN+rVV10 potentials and edges of a bulk crystal in our DFT code (18 atoms): 9 s on 16 vCPUs (AMD EPYC).", "HSE06 band edges of a bulk crystal in our DFT code (18 atoms): 25 s on 16 vCPUs (Intel Xeon).", "r²SCAN+rVV10 relaxation of a slab in our DFT code, 5 runs (54 to 118 atoms): 42 to 408 s each on 16 vCPUs (AMD EPYC, Intel Xeon).", "r²SCAN+rVV10 single point of a slab in our DFT code, 5 runs (54 to 118 atoms): 77 to 713 s each on 16 vCPUs (AMD EPYC, Intel Xeon)."]}